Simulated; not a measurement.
{"formula": "YbRhGe", "space_group": "Pnma", "property": "plasma frequency and Fermi velocity", "method": {"name": "r²SCAN", "program": "The DFT code and BoltzTraP2 26.3.1", "known_error": "In our tests on 28 metals, its plasma frequencies missed the measured ones by 13% in the median and were mostly too high, most of all in the magnets Fe and FeSn, at 1.7 and 2.6 times the measured."}, "notes": ["BoltzTraP2 interpolated the bands from 400 irreducible k-points. The sums over the Fermi surface are at 300 K, without spin–orbit coupling. The plasma frequency is Drude's, unscreened. All electrons are taken to have one mean free path λ, which isn't calculated. Correlations that make electrons heavier are left out.", "The remaining notes are on the crystal's structure and ground state.", "r²SCAN binds trivalent Yb too weakly, by about 0.6 eV for each Yb atom beyond its usual error, and divalent YbCl₂ by 0.4, in our tests against measurement. It also puts Yb's filled 4f levels too high, which narrows the gap of a compound of divalent Yb or closes it."], "caution": "The crystal's structure or ground state is in some doubt; see the notes after the results.", "values": {"plasma_frequency_eV": 2.56, "rms_fermi_velocity_1e5_m_per_s": 2.15, "resistivity_times_mean_free_path_1e-16_ohm_m2": 17.3, "lowest_plasma_frequency_eV": 1.92, "highest_plasma_frequency_eV": 3.43, "resistivity_times_mean_free_path_along_best_axis_1e-16_ohm_m2": 10.5, "resistivity_times_mean_free_path_along_worst_axis_1e-16_ohm_m2": 26.4}, "structure": {"cell": {"a": 7.027, "b": 4.304, "c": 7.299}, "sites": [["Yb", "4c", -0.0002, 0.25, 0.1876], ["Rh", "4c", 0.3485, 0.25, 0.9327], ["Ge", "4c", 0.204, 0.25, 0.6071]], "relaxed_in": "r²SCAN", "starting_structure": "a calculated one from the Materials Project"}, "ground_state": {"method": "r²SCAN", "program": "dft", "energy_above_hull_meV_per_atom": 0, "magnetic_order": "none"}, "notes_on_the_results": {"notes": ["The plasma frequency is 3.43 eV along b, 2.05 along c and 1.92 along a, with a root mean square of 2.56. On their own k-mesh, these sums have 1.00 states per eV and atom at the Fermi level.", "The resistivity times λ is 10.5 × 10⁻¹⁶ Ω m² along b, 24.8 along c and 26.4 along a, with a harmonic mean of 17.3.", "The remaining notes are on the crystal's structure and ground state.", "Spin–orbit coupling takes the ground state's density of states at the Fermi level from 1.06 to 2.87 per eV per atom. So large a change may come from a sharp peak, and is then unreliable."]}, "run_times": {"this_property": ["r²SCAN single point with band energies, 5 runs (12 atoms, 192 k-points): from 15 s (bands at 69 k-points) to 30 s (bands at 320 k-points) on 16 vCPUs (AMD EPYC), summing to 1.8 min.", "BoltzTraP2, band interpolation and Boltzmann transport, 3 runs (12 atoms, 34 bands): from 10 s (69 irreducible k-points) to 12 s (400 irreducible k-points) on 4 vCPUs (Intel Xeon), summing to 32 s.", "Together these used 31 vCPU-minutes."]}}